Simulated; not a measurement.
{"material": "Be on In₂AsP(001)", "family": "semiconductors under one contact", "design": {"semiconductor": "In2AsP", "face": "(001)", "contact": "Be"}, "name": "Be on In₂AsP(001)", "semiconductor": "In2AsP", "semiconductor_face": "(001)", "contact": "Be", "contact_structure": "hcp", "contact_space_group": "P6_3/mmc", "spin": "none, so any magnetic order is left out", "terminating_element": null, "segregated_element": null, "method": "Periodic cells of alternating semiconductor and contact, each with two interfaces and its own orientation of the contact, which takes the strain. The learned potential PET-MAD chose each cell's endings and arrangement. Our DFT code then relaxed all but the semiconductor's middle in r²SCAN (PAW, 480 eV). A barrier joins r²SCAN's Fermi level to the bulk's HSE06 band edges through the electrostatic potential in that middle, with spin–orbit coupling in the valence edge. It and the interface energy are means of the cell's two interfaces. The interface energy is against the bulk semiconductor and the strained contact, whose strain energy is the learned potential's, at the chemical potentials given, which are in the middle of any range that is left free, and against the pure element for any added atoms. That with no reservoir has each cell at the potentials that favour it least, of those that the two crystals allow with the difference between the two mixed elements held as given. A relaxation has settled once its forces are under 0.12 eV/Å and the next step promises under 0.03 eV, or once they are under 0.35 eV/Å and two steps have gained under 0.03 eV.", "check_against_measurements": {"summary": "The calculated electron barriers were compared with 84 published values, for cleanly laid metals and a few silicides on 16 semiconductors, and their difference between two semiconductors under one contact was 0.42 eV off (root mean square), or 0.38 eV without two partly finished cases. Diamond, SiC, GaN and ZnO were then set aside, as their barriers had been 0.6 to 1.2 eV off in separate checks of changing the contact, and on the other eleven it was 0.30 eV off, against 0.58 eV for predicting none, with barriers that were 0.16 eV too low on average, and nearly 0.4 eV on ZnS, ZnTe and CdTe. The difference between two contacts on one III–V crystal was worse than predicting none, and so was that between two nitrides or other such compounds on Si or Ge. On Ge, counting a later comparison, six of the seven contacts that were calculated under 0.35 eV measure 0.49 to 0.60. The ordered alloys, InAs, GaSb, AlSb, AlP, BP, BAs, BeTe, CdSe, the polar faces of CdS, compound contacts on any of these but Si and Ge, hole barriers, interface energies and the effect of changing the face are unchecked.", "properties": {"electron barrier": {"bar": "missed, with an error in a change of 0.42 eV, against a bar of 0.40 and 1.50 for predicting no change, once two partly finished cases are counted", "least_change_taken_as_resolved": "0.45 eV"}}, "failed": {"a barrier's change between two contacts on one III–V crystal": "an error in a change of 0.22 eV, against a bar of 0.40 and 0.17 for predicting no change", "a barrier's change between two nitrides or other such compounds on Si or Ge": "an error in a change of 0.36 eV, against a bar of 0.40 and 0.26 for predicting no change"}}, "notes": ["arsenic's chemical potential is against its layers as r²SCAN relaxed them, which lie much further apart than in grey arsenic", "every interface is clean and at 0 K; the search lets the outer 3 to 4 Å of each crystal mix, which for a reactive metal can take up most or all of the contact, as that may be only 11 Å thick", "the search is short and can miss the lowest arrangement, and the barriers have no image lowering or band bending", "the k-mesh is shifted to leave out the zone's centre, so states at a band's very edge aren't sampled; a negative barrier means that the Fermi level lies in the band, and its size is rough", "VASP supplied the band edges' small steps from the k-mesh to the true extrema, and the spin–orbit shift", "the two mixed elements' chemical potentials differ as the energies of formation of InAs and InP do, or as nearly as the contact allows", "In₂AsP is an ordered crystal, which stands for the alloy with equal parts"], "caution": "Some of these results are doubtful; see the notes after them.", "electron_barrier_eV": -0.28, "hole_barrier_eV": 1.03, "hse06_band_gap_eV": 0.75, "interface_energy_J_per_m2": 1.44, "interface_energy_with_no_reservoir_J_per_m2": 1.57, "values_are": "means over the cells", "cells_without_a_result": 0, "barrier_standard_error_eV": 0.08, "barrier_standard_error_is": "from the 0.14 eV by which such a contact's cells usually scatter", "chemical_potentials_against_the_elements_eV": {"In": -0.37, "As": -0.39, "P": -0.37, "Be": 0.0}, "cells": [{"contact_face": "(0001)", "contact_strains_percent": [0.3, -3.5], "area_angstrom2": 90.2, "formula": "As25Be189In50P20", "electron_barrier_eV": -0.27, "hole_barrier_eV": 1.02, "interface_energy_J_per_m2": 1.31, "k_mesh": [4, 2, 1], "largest_force_eV_per_angstrom": 0.036, "relaxation_settled": true, "thickest_mixed_layer_angstrom": 0.0, "contact_atoms": 189, "contact_atoms_over_3.6_angstrom_from_the_semiconductors": 148, "structure_from_the_learned_potential": {"lattice_angstrom": [[4.247, 4.248, 0.0], [-12.742, 8.496, 0.0], [1.026, -2.416, 46.003]], "species": ["Be", "Be", "Be", "Be", "Be", "Be", "Be", "Be", "Be", "Be", "Be", "Be", "Be", "Be", "Be", "Be", "Be", "Be", "Be", "Be", "Be", "Be", "Be", "Be", "Be", "Be", "Be", "Be", "Be", "Be", "Be", "Be", "Be", "Be", "Be", "Be", "Be", "Be", "Be", "Be", "Be", "Be", "In", "In", "In", "In", "In", "As", "As", "As", "As", "As", "In", "In", "In", "In", "In", "P", "P", "P", "P", "P", "In", "In", "In", "In", "In", "As", "As", "As", "As", "As", "In", "In", "In", "In", "In", "P", "P", "P", "P", "P", "In", "In", "In", "In", "In", "As", "As", "As", "As", "As", "In", "In", "In", "In", "In", "P", "P", "P", "P", "P", "In", "In", "In", "In", "In", "As", "As", "As", "As", "As", "In", "In", "In", "In", "In", "P", "P", "P", "P", "P", "In", "In", "In", "In", "In", "As", "As", "As", "As", "As", "In", "In", "In", "In", "In", "Be", "Be", "Be", "Be", "Be", "Be", "Be", "Be", "Be", "Be", "Be", "Be", "Be", "Be", "Be", "Be", "Be", "Be", "Be", "Be", "Be", "Be", "Be", "Be", "Be", "Be", "Be", "Be", "Be", "Be", "Be", "Be", "Be", "Be", "Be", "Be", "Be", "Be", "Be", "Be", "Be", "Be", "Be", "Be", "Be", "Be", "Be", "Be", "Be", "Be", "Be", "Be", "Be", "Be", "Be", "Be", "Be", "Be", "Be", "Be", "Be", "Be", "Be", "Be", "Be", "Be", "Be", "Be", "Be", "Be", "Be", "Be", "Be", "Be", "Be", "Be", "Be", "Be", "Be", "Be", "Be", "Be", "Be", "Be", "Be", "Be", "Be", "Be", "Be", "Be", "Be", "Be", "Be", "Be", "Be", "Be", "Be", "Be", "Be", "Be", "Be", "Be", "Be", "Be", "Be", "Be", "Be", "Be", "Be", "Be", "Be", "Be", "Be", "Be", "Be", "Be", "Be", "Be", "Be", "Be", "Be", "Be", "Be", "Be", "Be", "Be", "Be", "Be", "Be", "Be", "Be", "Be", "Be", "Be", "Be", "Be", "Be", "Be", "Be", "Be", "Be", "Be", "Be", "Be", "Be", "Be", "Be"], "cartesian_positions_angstrom": [[-2.284, 7.594, -16.163], [-6.736, 7.188, -16.157], [-2.086, 3.753, -16.157], [2.36, 4.154, -16.144], [-6.943, 11.035, -16.138], [0.138, 3.962, -16.13], [-12.403, 8.612, -16.129], [-7.952, 9.018, -16.126], [-10.179, 8.805, -16.127], [1.35, 2.142, -16.125], [-4.312, 3.557, -16.126], [-7.746, 5.179, -16.126], [-0.877, 1.946, -16.124], [-9.174, 10.839, -16.124], [-3.295, 5.587, -16.125], [-5.726, 9.214, -16.123], [-1.075, 5.788, -16.123], [-8.974, 6.988, -16.12], [-5.523, 5.377, -16.123], [1.152, 5.99, -16.122], [-4.518, 7.394, -16.12], [-3.43, 8.133, -14.38], [-7.893, 7.714, -14.362], [-3.23, 4.301, -14.369], [-1.052, 4.489, -14.36], [-0.852, 0.655, -14.356], [-5.494, 4.081, -14.348], [1.212, 4.704, -14.35], [-9.135, 9.556, -14.324], [-5.693, 7.919, -14.326], [-11.334, 9.358, -14.319], [-8.106, 11.558, -14.314], [-2.238, 6.323, -14.302], [-10.138, 7.518, -14.294], [-2.04, 2.478, -14.297], [-6.886, 9.759, -14.296], [-6.686, 5.916, -14.296], [2.407, 2.877, -14.293], [-4.674, 9.951, -14.273], [0.184, 2.668, -14.26], [-0.018, 6.51, -14.223], [-4.468, 6.105, -14.222], [-4.296, 8.339, -12.097], [0.061, 0.132, -12.093], [-8.491, 8.483, -12.085], [0.033, 4.363, -12.098], [-4.26, 4.161, -12.096], [-2.147, 8.475, -10.538], [-2.115, 4.258, -10.538], [2.158, 4.283, -10.534], [-6.384, 8.478, -10.501], [-10.598, 8.518, -10.496], [-6.372, 10.622, -8.934], [-2.126, 6.37, -8.938], [-6.375, 6.345, -8.936], [2.126, 2.163, -8.935], [-2.122, 2.146, -8.937], [-8.495, 6.372, -7.501], [0.0, 6.372, -7.501], [-4.247, 6.372, -7.501], [-8.495, 10.62, -7.501], [0.0, 2.124, -7.501], [-8.495, 8.496, -6.048], [-4.247, 4.248, -6.048], [-4.247, 8.496, -6.048], [0.0, 0.0, -6.048], [0.0, 4.248, -6.048], [-10.618, 8.496, -4.501], [-6.371, 4.248, -4.501], [-6.371, 8.496, -4.501], [2.124, 4.248, -4.501], [-2.124, 4.248, -4.501], [-6.371, 10.62, -2.952], [-2.124, 6.372, -2.952], [-6.371, 6.372, -2.952], [2.124, 2.124, -2.952], [-2.124, 2.124, -2.952], [-8.495, 6.372, -1.5], [0.0, 6.372, -1.5], [-4.247, 6.372, -1.5], [-8.495, 10.62, -1.5], [0.0, 2.124, -1.5], [-8.495, 8.496, -0.047], [-4.247, 4.248, -0.047], [-4.247, 8.496, -0.047], [0.0, 0.0, -0.047], [0.0, 4.248, -0.047], [-10.618, 8.496, 1.5], [-6.371, 4.248, 1.5], [-6.371, 8.496, 1.5], [2.124, 4.248, 1.5], [-2.124, 4.248, 1.5], [-6.371, 10.62, 3.048], [-2.124, 6.372, 3.048], [-6.371, 6.372, 3.048], [2.124, 2.124, 3.048], [-2.124, 2.124, 3.048], [-8.495, 6.372, 4.501], [0.0, 6.372, 4.501], [-4.247, 6.372, 4.501], [-8.495, 10.62, 4.501], [0.0, 2.124, 4.501], [-8.495, 8.496, 5.954], [-4.247, 4.248, 5.954], [-4.247, 8.496, 5.954], [0.0, 0.0, 5.954], [0.0, 4.248, 5.954], [-10.618, 8.496, 7.501], [-6.371, 4.248, 7.501], [-6.371, 8.496, 7.501], [2.124, 4.248, 7.501], [-2.124, 4.248, 7.501], [-6.392, 10.619, 9.035], [-2.12, 6.374, 9.037], [-6.378, 6.372, 9.035], [2.1, 2.123, 9.039], [-2.125, 2.126, 9.04], [-8.51, 6.363, 10.493], [-4.248, 6.372, 10.497], [-8.517, 10.605, 10.504], [0.003, 6.379, 10.512], [-0.012, 2.121, 10.526], [-8.528, 8.478, 11.933], [-4.256, 8.494, 11.929], [4.216, 4.227, 11.946], [-4.23, 4.262, 11.943], [0.004, 4.262, 11.953], [-6.392, 8.453, 13.499], [-6.372, 4.276, 13.504], [-10.648, 8.414, 13.524], [-2.116, 4.294, 13.543], [2.112, 4.224, 13.557], [1.988, 2.039, 15.091], [-2.029, 2.155, 15.098], [-6.407, 6.37, 15.104], [-6.47, 10.529, 15.104], [-2.077, 6.448, 15.106], [-0.005, 2.096, 17.228], [-8.293, 11.012, 17.253], [-0.209, 5.919, 17.251], [-4.657, 5.519, 17.26], [-8.088, 7.162, 17.265], [-4.856, 9.381, 17.275], [-3.642, 7.547, 17.28], [-9.302, 8.988, 17.3], [-3.446, 3.696, 17.303], [-11.544, 8.773, 17.316], [-1.201, 3.907, 17.323], [3.246, 4.324, 17.326], [-7.09, 9.171, 17.321], [0.999, 4.112, 17.328], [-1.398, 7.756, 17.326], [-6.892, 5.3, 17.343], [-5.847, 7.378, 17.351], [-2.448, 5.687, 17.387], [-10.294, 6.99, 17.388], [-2.247, 1.869, 17.432], [2.236, 2.321, 17.428], [-4.694, 6.803, 19.121], [-9.137, 6.408, 19.127], [-0.249, 7.204, 19.128], [-6.924, 6.608, 19.129], [-2.477, 7.011, 19.135], [-7.126, 10.456, 19.134], [-0.047, 3.367, 19.14], [-9.338, 10.256, 19.142], [-5.91, 8.646, 19.138], [-5.709, 4.788, 19.14], [1.159, 1.552, 19.145], [-8.137, 8.433, 19.142], [-2.275, 3.178, 19.149], [-10.358, 8.253, 19.146], [-3.696, 8.829, 19.142], [-8.336, 12.276, 19.15], [-1.05, 1.351, 19.15], [-1.258, 5.189, 19.15], [2.179, 3.597, 19.157], [-3.502, 4.98, 19.156], [0.946, 5.387, 19.165], [-0.011, 2.083, 20.93], [3.225, 4.309, 20.946], [2.216, 2.286, 20.945], [-1.228, 3.902, 20.942], [-2.239, 1.878, 20.948], [0.998, 4.104, 20.947], [-3.454, 3.698, 20.939], [-0.219, 5.925, 20.934], [-4.668, 5.523, 20.931], [-1.431, 7.746, 20.934], [-2.444, 5.721, 20.94], [-5.877, 7.344, 20.931], [-6.89, 5.32, 20.933], [-3.654, 7.544, 20.93], [-8.099, 7.143, 20.928], [-4.866, 9.369, 20.932], [-9.313, 8.965, 20.94], [-10.323, 6.941, 20.937], [-7.088, 9.166, 20.934], [-11.537, 8.761, 20.941], [-8.3, 10.986, 20.931], [-1.056, 1.349, 22.725], [2.181, 3.574, 22.728], [1.17, 1.551, 22.724], [-2.272, 3.168, 22.726], [0.965, 5.393, 22.728], [-0.046, 3.37, 22.726], [-0.25, 7.213, 22.723], [-1.261, 5.191, 22.724], [-5.709, 4.786, 22.72], [-2.474, 7.011, 22.721], [-3.485, 4.988, 22.725], [-6.921, 6.607, 22.719], [-3.685, 8.832, 22.722], [-4.697, 6.809, 22.719], [-9.144, 6.406, 22.719], [-5.908, 8.631, 22.719], [-10.357, 8.227, 22.723], [-7.121, 10.451, 22.721], [-8.132, 8.428, 22.723], [-8.335, 12.272, 22.728], [-9.346, 10.25, 22.723], [-0.012, 2.08, 24.506], [3.224, 4.305, 24.509], [2.213, 2.283, 24.508], [-1.227, 3.9, 24.507], [-2.238, 1.878, 24.509], [0.999, 4.104, 24.512], [-3.452, 3.699, 24.509], [-0.216, 5.924, 24.506], [-4.666, 5.519, 24.505], [-1.43, 7.744, 24.505], [-2.441, 5.722, 24.507], [-5.879, 7.339, 24.504], [-6.89, 5.317, 24.505], [-3.654, 7.542, 24.506], [-8.102, 7.137, 24.505], [-4.867, 9.363, 24.505], [-9.315, 8.958, 24.507], [-10.327, 6.935, 24.506], [-7.091, 9.161, 24.507], [-11.539, 8.756, 24.51], [-8.304, 10.98, 24.506], [-1.057, 1.346, 26.288], [2.179, 3.57, 26.294], [1.168, 1.546, 26.292], [-2.271, 3.166, 26.293], [0.966, 5.39, 26.294], [-0.045, 3.368, 26.293], [-0.248, 7.211, 26.291], [-1.26, 5.19, 26.286], [-5.71, 4.784, 26.286], [-2.474, 7.009, 26.291], [-3.485, 4.985, 26.294], [-6.923, 6.603, 26.291], [-3.687, 8.828, 26.293], [-4.699, 6.806, 26.29], [-9.148, 6.401, 26.291], [-5.912, 8.627, 26.288], [-10.36, 8.222, 26.292], [-7.124, 10.446, 26.292], [-8.136, 8.424, 26.293], [-8.337, 12.268, 26.294], [-9.349, 10.246, 26.29], [-0.014, 2.079, 28.072], [3.222, 4.302, 28.069], [2.21, 2.282, 28.074], [-1.227, 3.897, 28.067], [-2.239, 1.877, 28.072], [0.998, 4.103, 28.092], [-3.452, 3.696, 28.09], [-0.215, 5.922, 28.071], [-4.667, 5.515, 28.074], [-1.43, 7.738, 28.069], [-2.442, 5.718, 28.073], [-5.881, 7.334, 28.075], [-6.894, 5.312, 28.076], [-3.656, 7.537, 28.083], [-8.106, 7.132, 28.079], [-4.871, 9.357, 28.076], [-9.32, 8.953, 28.073], [-10.33, 6.932, 28.077], [-7.095, 9.157, 28.081], [-11.542, 8.755, 28.088], [-8.307, 10.978, 28.075]]}, "structure_relaxed_in_r2scan": {"lattice_angstrom": [[4.247, 4.248, 0.0], [-12.742, 8.496, 0.0], [1.017, -2.41, 45.976]], "species": ["Be", "Be", "Be", "Be", "Be", "Be", "Be", "Be", "Be", "Be", "Be", "Be", "Be", "Be", "Be", "Be", "Be", "Be", "Be", "Be", "Be", "Be", "Be", "Be", "Be", "Be", "Be", "Be", "Be", "Be", "Be", "Be", "Be", "Be", "Be", "Be", "Be", "Be", "Be", "Be", "Be", "Be", "In", "In", "In", "In", "In", "As", "As", "As", "As", "As", "In", "In", "In", "In", "In", "P", "P", "P", "P", "P", "In", "In", "In", "In", "In", "As", "As", "As", "As", "As", "In", "In", "In", "In", "In", "P", "P", "P", "P", "P", "In", "In", "In", "In", "In", "As", "As", "As", "As", "As", "In", "In", "In", "In", "In", "P", "P", "P", "P", "P", "In", "In", "In", "In", "In", "As", "As", "As", "As", "As", "In", "In", "In", "In", "In", "P", "P", "P", "P", "P", "In", "In", "In", "In", "In", "As", "As", "As", "As", "As", "In", "In", "In", "In", "In", "Be", "Be", "Be", "Be", "Be", "Be", "Be", "Be", "Be", "Be", "Be", "Be", "Be", "Be", "Be", "Be", "Be", "Be", "Be", "Be", "Be", "Be", "Be", "Be", "Be", "Be", "Be", "Be", "Be", "Be", "Be", "Be", "Be", "Be", "Be", "Be", "Be", "Be", "Be", "Be", "Be", "Be", "Be", "Be", "Be", "Be", "Be", "Be", "Be", "Be", "Be", "Be", "Be", "Be", "Be", "Be", "Be", "Be", "Be", "Be", "Be", "Be", "Be", "Be", "Be", "Be", "Be", "Be", "Be", "Be", "Be", "Be", "Be", "Be", "Be", "Be", "Be", "Be", "Be", "Be", "Be", "Be", "Be", "Be", "Be", "Be", "Be", "Be", "Be", "Be", "Be", "Be", "Be", "Be", "Be", "Be", "Be", "Be", "Be", "Be", "Be", "Be", "Be", "Be", "Be", "Be", "Be", "Be", "Be", "Be", "Be", "Be", "Be", "Be", "Be", "Be", "Be", "Be", "Be", "Be", "Be", "Be", "Be", "Be", "Be", "Be", "Be", "Be", "Be", "Be", "Be", "Be", "Be", "Be", "Be", "Be", "Be", "Be", "Be", "Be", "Be", "Be", "Be", "Be", "Be", "Be", "Be"], "cartesian_positions_angstrom": [[-2.271, 7.6, -16.147], [-6.722, 7.194, -16.139], [-2.072, 3.756, -16.145], [2.376, 4.158, -16.135], [-6.927, 11.04, -16.12], [0.153, 3.962, -16.123], [-12.385, 8.616, -16.122], [-7.937, 9.022, -16.12], [-10.163, 8.809, -16.119], [1.365, 2.146, -16.107], [-4.299, 3.555, -16.119], [-7.735, 5.184, -16.118], [-0.859, 1.947, -16.107], [-9.157, 10.842, -16.111], [-3.285, 5.59, -16.109], [-5.71, 9.216, -16.111], [-1.057, 5.788, -16.102], [-8.958, 6.991, -16.111], [-5.506, 5.378, -16.103], [1.164, 5.992, -16.105], [-4.505, 7.397, -16.114], [-3.428, 8.124, -14.383], [-7.892, 7.704, -14.363], [-3.227, 4.289, -14.37], [-1.061, 4.481, -14.366], [-0.857, 0.651, -14.363], [-5.506, 4.072, -14.353], [1.218, 4.695, -14.347], [-9.139, 9.559, -14.325], [-5.704, 7.915, -14.326], [-11.33, 9.35, -14.309], [-8.106, 11.549, -14.306], [-2.243, 6.314, -14.274], [-10.142, 7.517, -14.287], [-2.042, 2.471, -14.274], [-6.89, 9.75, -14.279], [-6.692, 5.906, -14.272], [2.405, 2.874, -14.273], [-4.678, 9.954, -14.261], [0.181, 2.653, -14.238], [-0.02, 6.5, -14.195], [-4.469, 6.105, -14.205], [-4.301, 8.387, -12.131], [0.032, 0.108, -12.127], [-8.514, 8.488, -12.125], [0.016, 4.344, -12.129], [-4.273, 4.215, -12.131], [-2.153, 8.479, -10.539], [-2.127, 4.259, -10.544], [2.14, 4.279, -10.534], [-6.396, 8.479, -10.514], [-10.616, 8.512, -10.506], [-6.372, 10.617, -8.956], [-2.125, 6.368, -8.958], [-6.374, 6.35, -8.957], [2.125, 2.152, -8.956], [-2.122, 2.144, -8.958], [-8.495, 6.372, -7.501], [0.0, 6.372, -7.501], [-4.247, 6.372, -7.501], [-8.495, 10.62, -7.501], [0.0, 2.124, -7.501], [-8.495, 8.496, -6.048], [-4.247, 4.248, -6.048], [-4.247, 8.496, -6.048], [0.0, 0.0, -6.048], [0.0, 4.248, -6.048], [-10.618, 8.496, -4.501], [-6.371, 4.248, -4.501], [-6.371, 8.496, -4.501], [2.124, 4.248, -4.501], [-2.124, 4.248, -4.501], [-6.371, 10.62, -2.952], [-2.124, 6.372, -2.952], [-6.371, 6.372, -2.952], [2.124, 2.124, -2.952], [-2.124, 2.124, -2.952], [-8.495, 6.372, -1.5], [0.0, 6.372, -1.5], [-4.247, 6.372, -1.5], [-8.495, 10.62, -1.5], [0.0, 2.124, -1.5], [-8.495, 8.496, -0.047], [-4.247, 4.248, -0.047], [-4.247, 8.496, -0.047], [0.0, 0.0, -0.047], [0.0, 4.248, -0.047], [-10.618, 8.496, 1.5], [-6.371, 4.248, 1.5], [-6.371, 8.496, 1.5], [2.124, 4.248, 1.5], [-2.124, 4.248, 1.5], [-6.371, 10.62, 3.048], [-2.124, 6.372, 3.048], [-6.371, 6.372, 3.048], [2.124, 2.124, 3.048], [-2.124, 2.124, 3.048], [-8.495, 6.372, 4.501], [0.0, 6.372, 4.501], [-4.247, 6.372, 4.501], [-8.495, 10.62, 4.501], [0.0, 2.124, 4.501], [-8.495, 8.496, 5.954], [-4.247, 4.248, 5.954], [-4.247, 8.496, 5.954], [0.0, 0.0, 5.954], [0.0, 4.248, 5.954], [-10.618, 8.496, 7.501], [-6.371, 4.248, 7.501], [-6.371, 8.496, 7.501], [2.124, 4.248, 7.501], [-2.124, 4.248, 7.501], [-6.386, 10.618, 9.052], [-2.119, 6.372, 9.053], [-6.375, 6.371, 9.051], [2.11, 2.123, 9.056], [-2.121, 2.125, 9.056], [-8.505, 6.366, 10.499], [-4.247, 6.372, 10.501], [-8.51, 10.611, 10.51], [0.004, 6.376, 10.512], [-0.006, 2.122, 10.525], [-8.518, 8.482, 11.96], [-4.254, 8.493, 11.954], [4.226, 4.234, 11.972], [-4.239, 4.256, 11.963], [0.006, 4.257, 11.973], [-6.385, 8.458, 13.517], [-6.373, 4.264, 13.519], [-10.638, 8.436, 13.54], [-2.119, 4.288, 13.543], [2.116, 4.239, 13.564], [2.06, 2.064, 15.135], [-2.061, 2.159, 15.138], [-6.381, 6.359, 15.147], [-6.435, 10.542, 15.145], [-2.077, 6.423, 15.149], [-0.014, 2.089, 17.236], [-8.31, 11.003, 17.245], [-0.217, 5.916, 17.249], [-4.668, 5.512, 17.259], [-8.108, 7.157, 17.255], [-4.87, 9.371, 17.275], [-3.659, 7.547, 17.274], [-9.318, 8.975, 17.3], [-3.459, 3.696, 17.299], [-11.547, 8.764, 17.319], [-1.224, 3.904, 17.319], [3.225, 4.317, 17.32], [-7.101, 9.158, 17.328], [0.99, 4.107, 17.318], [-1.42, 7.759, 17.33], [-6.904, 5.291, 17.363], [-5.861, 7.382, 17.36], [-2.46, 5.685, 17.41], [-10.31, 6.993, 17.407], [-2.256, 1.866, 17.454], [2.223, 2.319, 17.452], [-4.69, 6.804, 19.117], [-9.131, 6.406, 19.126], [-0.247, 7.207, 19.123], [-6.917, 6.612, 19.134], [-2.47, 7.019, 19.14], [-7.12, 10.456, 19.139], [-0.044, 3.368, 19.131], [-9.328, 10.251, 19.143], [-5.905, 8.648, 19.142], [-5.704, 4.791, 19.14], [1.165, 1.55, 19.151], [-8.132, 8.431, 19.137], [-2.27, 3.188, 19.154], [-10.353, 8.255, 19.154], [-3.691, 8.83, 19.141], [-8.331, 12.274, 19.138], [-1.04, 1.351, 19.148], [-1.252, 5.192, 19.147], [2.185, 3.604, 19.16], [-3.497, 4.982, 19.155], [0.951, 5.388, 19.162], [-0.012, 2.084, 20.926], [3.226, 4.31, 20.938], [2.219, 2.288, 20.936], [-1.228, 3.903, 20.935], [-2.236, 1.88, 20.938], [0.997, 4.102, 20.94], [-3.456, 3.696, 20.934], [-0.22, 5.927, 20.928], [-4.67, 5.522, 20.926], [-1.431, 7.748, 20.927], [-2.44, 5.721, 20.934], [-5.876, 7.346, 20.925], [-6.888, 5.317, 20.93], [-3.657, 7.541, 20.925], [-8.102, 7.14, 20.922], [-4.867, 9.366, 20.927], [-9.313, 8.962, 20.934], [-10.322, 6.942, 20.929], [-7.086, 9.161, 20.931], [-11.537, 8.756, 20.937], [-8.302, 10.985, 20.925], [-1.055, 1.352, 22.716], [2.182, 3.579, 22.721], [1.171, 1.556, 22.719], [-2.271, 3.174, 22.72], [0.966, 5.399, 22.722], [-0.048, 3.374, 22.719], [-0.252, 7.217, 22.715], [-1.259, 5.194, 22.716], [-5.708, 4.79, 22.714], [-2.473, 7.016, 22.716], [-3.486, 4.994, 22.72], [-6.921, 6.612, 22.714], [-3.686, 8.837, 22.717], [-4.7, 6.811, 22.71], [-9.146, 6.408, 22.712], [-5.907, 8.634, 22.714], [-10.355, 8.231, 22.719], [-7.121, 10.456, 22.716], [-8.134, 8.432, 22.718], [-8.337, 12.275, 22.72], [-9.346, 10.251, 22.715], [-0.014, 2.081, 24.499], [3.224, 4.307, 24.502], [2.215, 2.284, 24.501], [-1.227, 3.902, 24.502], [-2.236, 1.879, 24.502], [0.998, 4.103, 24.508], [-3.454, 3.697, 24.507], [-0.218, 5.924, 24.499], [-4.667, 5.52, 24.498], [-1.429, 7.746, 24.498], [-2.439, 5.721, 24.501], [-5.878, 7.341, 24.498], [-6.888, 5.317, 24.5], [-3.657, 7.541, 24.502], [-8.104, 7.137, 24.5], [-4.868, 9.364, 24.498], [-9.316, 8.959, 24.5], [-10.326, 6.936, 24.499], [-7.089, 9.16, 24.503], [-11.54, 8.756, 24.507], [-8.306, 10.981, 24.5], [-1.056, 1.351, 26.279], [2.181, 3.577, 26.289], [1.169, 1.554, 26.286], [-2.27, 3.172, 26.288], [0.966, 5.398, 26.288], [-0.046, 3.373, 26.289], [-0.25, 7.216, 26.286], [-1.259, 5.195, 26.279], [-5.708, 4.79, 26.279], [-2.473, 7.015, 26.286], [-3.485, 4.992, 26.288], [-6.923, 6.609, 26.285], [-3.687, 8.835, 26.288], [-4.7, 6.811, 26.283], [-9.148, 6.407, 26.283], [-5.91, 8.633, 26.282], [-10.358, 8.229, 26.286], [-7.124, 10.453, 26.286], [-8.136, 8.43, 26.288], [-8.338, 12.273, 26.289], [-9.349, 10.251, 26.28], [-0.014, 2.08, 28.064], [3.224, 4.304, 28.067], [2.214, 2.284, 28.067], [-1.226, 3.899, 28.067], [-2.236, 1.88, 28.066], [0.998, 4.102, 28.086], [-3.453, 3.696, 28.084], [-0.216, 5.924, 28.063], [-4.666, 5.519, 28.065], [-1.428, 7.742, 28.066], [-2.439, 5.721, 28.066], [-5.878, 7.337, 28.069], [-6.89, 5.315, 28.069], [-3.658, 7.538, 28.077], [-8.106, 7.135, 28.072], [-4.869, 9.361, 28.068], [-9.318, 8.956, 28.067], [-10.327, 6.935, 28.07], [-7.092, 9.159, 28.074], [-11.541, 8.755, 28.081], [-8.306, 10.98, 28.068]]}}, {"contact_face": "(0001)", "contact_strains_percent": [0.8, -5.2], "area_angstrom2": 72.2, "formula": "As20Be153In40P16", "electron_barrier_eV": -0.33, "hole_barrier_eV": 1.08, "interface_energy_J_per_m2": 1.38, "k_mesh": [4, 2, 1], "largest_force_eV_per_angstrom": 0.057, "relaxation_settled": true, "thickest_mixed_layer_angstrom": 0.0, "contact_atoms": 153, "contact_atoms_over_3.6_angstrom_from_the_semiconductors": 119, "structure_from_the_learned_potential": {"lattice_angstrom": [[4.247, 4.248, 0.0], [-8.495, 8.496, 0.0], [1.288, -1.905, 45.995]], "species": ["Be", "Be", "Be", "Be", "Be", "Be", "Be", "Be", "Be", "Be", "Be", "Be", "Be", "Be", "Be", "Be", "Be", "Be", "Be", "Be", "Be", "Be", "Be", "Be", "Be", "Be", "Be", "Be", "Be", "Be", "Be", "Be", "Be", "Be", "In", "In", "In", "In", "As", "As", "As", "As", "In", "In", "In", "In", "P", "P", "P", "P", "In", "In", "In", "In", "As", "As", "As", "As", "In", "In", "In", "In", "P", "P", "P", "P", "In", "In", "In", "In", "As", "As", "As", "As", "In", "In", "In", "In", "P", "P", "P", "P", "In", "In", "In", "In", "As", "As", "As", "As", "In", "In", "In", "In", "P", "P", "P", "P", "In", "In", "In", "In", "As", "As", "As", "As", "In", "In", "In", "In", "Be", "Be", "Be", "Be", "Be", "Be", "Be", "Be", "Be", "Be", "Be", "Be", "Be", "Be", "Be", "Be", "Be", "Be", "Be", "Be", "Be", "Be", "Be", "Be", "Be", "Be", "Be", "Be", "Be", "Be", "Be", "Be", "Be", "Be", "Be", "Be", "Be", "Be", "Be", "Be", "Be", "Be", "Be", "Be", "Be", "Be", "Be", "Be", "Be", "Be", "Be", "Be", "Be", "Be", "Be", "Be", "Be", "Be", "Be", "Be", "Be", "Be", "Be", "Be", "Be", "Be", "Be", "Be", "Be", "Be", "Be", "Be", "Be", "Be", "Be", "Be", "Be", "Be", "Be", "Be", "Be", "Be", "Be", "Be", "Be", "Be", "Be", "Be", "Be", "Be", "Be", "Be", "Be", "Be", "Be", "Be", "Be", "Be", "Be", "Be", "Be", "Be", "Be", "Be", "Be", "Be", "Be", "Be", "Be", "Be", "Be", "Be", "Be", "Be", "Be", "Be", "Be", "Be", "Be"], "cartesian_positions_angstrom": [[-2.355, 3.216, -16.157], [2.14, 3.718, -16.156], [-2.611, 6.965, -16.14], [-6.107, 8.463, -16.14], [-4.107, 12.47, -16.128], [-3.857, 8.72, -16.124], [-3.606, 4.974, -16.121], [-2.861, 10.721, -16.12], [-1.609, 8.964, -16.121], [-0.112, 3.473, -16.12], [-5.109, 10.477, -16.12], [0.894, 5.479, -16.121], [-1.358, 5.221, -16.118], [-4.866, 6.718, -16.119], [-1.109, 1.48, -16.116], [-0.37, 7.214, -16.112], [1.143, 1.731, -16.115], [-3.525, 3.681, -14.371], [0.98, 4.198, -14.372], [3.179, 4.431, -14.36], [-5.063, 9.192, -14.352], [-7.274, 8.943, -14.35], [-1.313, 3.929, -14.341], [-3.793, 7.424, -14.327], [-1.559, 7.676, -14.301], [-2.783, 9.448, -14.306], [-4.801, 5.442, -14.3], [1.957, 6.195, -14.289], [2.206, 2.447, -14.287], [-2.539, 5.695, -14.287], [-6.044, 7.187, -14.284], [-4.044, 11.184, -14.256], [-0.298, 5.932, -14.232], [-0.046, 2.186, -14.206], [0.027, 0.141, -12.1], [-0.02, 4.108, -12.096], [-0.026, 8.376, -12.087], [-4.199, 8.594, -12.088], [2.128, 4.254, -10.541], [-6.346, 8.527, -10.53], [-2.138, 4.228, -10.524], [-2.116, 8.502, -10.49], [-2.127, 6.356, -8.936], [-2.122, 10.651, -8.936], [2.128, 2.145, -8.937], [2.119, 6.363, -8.937], [0.0, 6.372, -7.501], [-4.247, 6.372, -7.501], [-4.247, 10.62, -7.501], [0.0, 2.124, -7.501], [0.0, 8.496, -6.048], [-4.247, 8.496, -6.048], [0.0, 0.0, -6.048], [0.0, 4.248, -6.048], [-2.124, 8.496, -4.501], [-6.371, 8.496, -4.501], [2.124, 4.248, -4.501], [-2.124, 4.248, -4.501], [-2.124, 6.372, -2.952], [-2.124, 10.62, -2.952], [2.124, 2.124, -2.952], [2.124, 6.372, -2.952], [0.0, 6.372, -1.5], [-4.247, 6.372, -1.5], [-4.247, 10.62, -1.5], [0.0, 2.124, -1.5], [0.0, 8.496, -0.047], [-4.247, 8.496, -0.047], [0.0, 0.0, -0.047], [0.0, 4.248, -0.047], [-2.124, 8.496, 1.5], [-6.371, 8.496, 1.5], [2.124, 4.248, 1.5], [-2.124, 4.248, 1.5], [-2.124, 6.372, 3.048], [-2.124, 10.62, 3.048], [2.124, 2.124, 3.048], [2.124, 6.372, 3.048], [0.0, 6.372, 4.501], [-4.247, 6.372, 4.501], [-4.247, 10.62, 4.501], [0.0, 2.124, 4.501], [0.0, 8.496, 5.954], [-4.247, 8.496, 5.954], [0.0, 0.0, 5.954], [0.0, 4.248, 5.954], [-2.124, 8.496, 7.501], [-6.371, 8.496, 7.501], [2.124, 4.248, 7.501], [-2.124, 4.248, 7.501], [-2.127, 6.373, 9.036], [-2.139, 10.619, 9.036], [2.104, 2.123, 9.038], [2.123, 6.374, 9.038], [-4.256, 6.363, 10.497], [-4.265, 10.609, 10.502], [0.0, 6.373, 10.504], [-0.01, 2.122, 10.522], [-4.27, 8.483, 11.93], [4.217, 4.231, 11.942], [-4.242, 4.249, 11.94], [0.007, 4.261, 11.95], [-2.137, 8.481, 13.501], [-6.395, 8.436, 13.515], [-2.12, 4.274, 13.53], [2.115, 4.23, 13.556], [1.999, 2.053, 15.093], [-2.218, 10.568, 15.102], [-2.01, 2.152, 15.103], [-2.119, 6.402, 15.108], [-0.011, 2.048, 17.231], [-4.001, 11.057, 17.261], [-0.264, 5.783, 17.263], [-4.756, 5.296, 17.272], [-3.75, 7.301, 17.277], [-5.0, 9.057, 17.292], [-3.508, 3.539, 17.296], [-7.263, 8.796, 17.31], [3.253, 4.302, 17.321], [0.982, 4.043, 17.323], [-1.245, 3.794, 17.323], [-2.765, 9.285, 17.324], [-1.486, 7.559, 17.339], [-2.524, 5.511, 17.373], [-5.977, 7.078, 17.38], [1.964, 6.019, 17.43], [2.257, 2.316, 17.428], [-0.316, 7.065, 19.13], [-4.805, 6.571, 19.13], [-2.817, 10.57, 19.134], [-2.568, 6.82, 19.136], [-0.07, 3.319, 19.139], [-5.052, 10.324, 19.142], [-6.061, 8.342, 19.144], [-1.565, 8.828, 19.141], [-2.322, 3.079, 19.148], [1.171, 1.572, 19.144], [-1.06, 1.326, 19.148], [-3.818, 8.571, 19.146], [-1.317, 5.071, 19.151], [-4.064, 12.32, 19.15], [2.181, 3.592, 19.155], [-3.58, 4.816, 19.156], [0.909, 5.313, 19.167], [-0.272, 5.777, 20.937], [-1.27, 3.777, 20.941], [1.978, 6.024, 20.947], [-1.519, 7.528, 20.936], [-2.519, 5.527, 20.941], [-3.518, 3.527, 20.939], [-2.765, 9.278, 20.936], [-3.764, 7.278, 20.933], [-4.766, 5.28, 20.936], [-4.011, 11.027, 20.931], [-5.013, 9.028, 20.94], [-6.012, 7.029, 20.938], [3.231, 4.278, 20.946], [2.233, 2.279, 20.944], [-7.26, 8.778, 20.94], [0.98, 4.027, 20.946], [-0.017, 2.029, 20.928], [-1.317, 5.072, 22.724], [-2.317, 3.073, 22.726], [0.931, 5.323, 22.728], [-2.565, 6.822, 22.722], [-3.565, 4.823, 22.726], [-0.318, 7.072, 22.723], [-3.812, 8.572, 22.725], [-4.812, 6.574, 22.721], [-1.565, 8.822, 22.722], [-5.061, 10.323, 22.722], [-6.061, 8.323, 22.724], [-2.813, 10.571, 22.721], [2.182, 3.575, 22.727], [1.183, 1.576, 22.723], [-4.062, 12.32, 22.727], [-0.068, 3.324, 22.726], [-1.066, 1.326, 22.723], [-0.269, 5.775, 24.506], [-1.269, 3.775, 24.507], [1.98, 6.025, 24.508], [-1.519, 7.524, 24.506], [-2.518, 5.526, 24.507], [-3.517, 3.526, 24.507], [-2.766, 9.275, 24.507], [-3.766, 7.275, 24.504], [-4.766, 5.276, 24.505], [-4.015, 11.023, 24.504], [-5.014, 9.024, 24.505], [-6.014, 7.026, 24.505], [3.23, 4.276, 24.507], [2.231, 2.278, 24.506], [-7.262, 8.775, 24.509], [0.981, 4.026, 24.51], [-0.018, 2.027, 24.504], [-1.318, 5.07, 26.287], [-2.317, 3.071, 26.291], [0.931, 5.319, 26.294], [-2.566, 6.819, 26.29], [-3.566, 4.82, 26.292], [-0.318, 7.069, 26.29], [-3.814, 8.569, 26.291], [-4.814, 6.57, 26.287], [-1.566, 8.818, 26.289], [-5.063, 10.319, 26.284], [-6.063, 8.319, 26.291], [-2.815, 10.567, 26.289], [2.181, 3.572, 26.291], [1.182, 1.572, 26.291], [-4.063, 12.318, 26.291], [-0.068, 3.321, 26.29], [-1.067, 1.324, 26.285], [-0.272, 5.77, 28.074], [-1.27, 3.77, 28.071], [1.977, 6.021, 28.072], [-1.52, 7.521, 28.074], [-2.521, 5.522, 28.076], [-3.518, 3.521, 28.077], [-2.767, 9.273, 28.083], [-3.767, 7.271, 28.071], [-4.769, 5.27, 28.071], [-4.016, 11.02, 28.067], [-5.016, 9.019, 28.067], [-6.016, 7.023, 28.07], [3.229, 4.27, 28.066], [2.229, 2.275, 28.068], [-7.264, 8.773, 28.091], [0.979, 4.022, 28.085], [-0.019, 2.024, 28.068]]}, "structure_relaxed_in_r2scan": {"lattice_angstrom": [[4.247, 4.248, 0.0], [-8.495, 8.496, 0.0], [1.278, -1.891, 45.955]], "species": ["Be", "Be", "Be", "Be", "Be", "Be", "Be", "Be", "Be", "Be", "Be", "Be", "Be", "Be", "Be", "Be", "Be", "Be", "Be", "Be", "Be", "Be", "Be", "Be", "Be", "Be", "Be", "Be", "Be", "Be", "Be", "Be", "Be", "Be", "In", "In", "In", "In", "As", "As", "As", "As", "In", "In", "In", "In", "P", "P", "P", "P", "In", "In", "In", "In", "As", "As", "As", "As", "In", "In", "In", "In", "P", "P", "P", "P", "In", "In", "In", "In", "As", "As", "As", "As", "In", "In", "In", "In", "P", "P", "P", "P", "In", "In", "In", "In", "As", "As", "As", "As", "In", "In", "In", "In", "P", "P", "P", "P", "In", "In", "In", "In", "As", "As", "As", "As", "In", "In", "In", "In", "Be", "Be", "Be", "Be", "Be", "Be", "Be", "Be", "Be", "Be", "Be", "Be", "Be", "Be", "Be", "Be", "Be", "Be", "Be", "Be", "Be", "Be", "Be", "Be", "Be", "Be", "Be", "Be", "Be", "Be", "Be", "Be", "Be", "Be", "Be", "Be", "Be", "Be", "Be", "Be", "Be", "Be", "Be", "Be", "Be", "Be", "Be", "Be", "Be", "Be", "Be", "Be", "Be", "Be", "Be", "Be", "Be", "Be", "Be", "Be", "Be", "Be", "Be", "Be", "Be", "Be", "Be", "Be", "Be", "Be", "Be", "Be", "Be", "Be", "Be", "Be", "Be", "Be", "Be", "Be", "Be", "Be", "Be", "Be", "Be", "Be", "Be", "Be", "Be", "Be", "Be", "Be", "Be", "Be", "Be", "Be", "Be", "Be", "Be", "Be", "Be", "Be", "Be", "Be", "Be", "Be", "Be", "Be", "Be", "Be", "Be", "Be", "Be", "Be", "Be", "Be", "Be", "Be", "Be"], "cartesian_positions_angstrom": [[-2.346, 3.223, -16.138], [2.148, 3.722, -16.14], [-2.6, 6.971, -16.118], [-6.098, 8.466, -16.126], [-4.097, 12.474, -16.121], [-3.844, 8.727, -16.116], [-3.595, 4.982, -16.114], [-2.85, 10.726, -16.097], [-1.599, 8.967, -16.107], [-0.104, 3.48, -16.116], [-5.098, 10.482, -16.1], [0.899, 5.485, -16.105], [-1.348, 5.226, -16.097], [-4.857, 6.725, -16.105], [-1.098, 1.483, -16.091], [-0.362, 7.221, -16.11], [1.15, 1.734, -16.094], [-3.522, 3.673, -14.376], [0.983, 4.188, -14.372], [3.169, 4.42, -14.365], [-5.071, 9.186, -14.358], [-7.266, 8.936, -14.342], [-1.325, 3.92, -14.344], [-3.792, 7.412, -14.317], [-1.566, 7.668, -14.291], [-2.779, 9.44, -14.288], [-4.804, 5.442, -14.297], [1.95, 6.185, -14.25], [2.203, 2.439, -14.251], [-2.544, 5.685, -14.253], [-6.045, 7.182, -14.254], [-4.046, 11.167, -14.231], [-0.297, 5.933, -14.215], [-0.046, 2.176, -14.181], [0.012, 0.11, -12.136], [-0.032, 4.147, -12.139], [-0.035, 8.422, -12.13], [-4.225, 8.587, -12.128], [2.116, 4.252, -10.551], [-6.362, 8.524, -10.534], [-2.145, 4.226, -10.532], [-2.129, 8.498, -10.507], [-2.126, 6.356, -8.96], [-2.122, 10.642, -8.96], [2.127, 2.142, -8.959], [2.119, 6.359, -8.959], [0.0, 6.372, -7.501], [-4.247, 6.372, -7.501], [-4.247, 10.62, -7.501], [0.0, 2.124, -7.501], [0.0, 8.496, -6.048], [-4.247, 8.496, -6.048], [0.0, 0.0, -6.048], [0.0, 4.248, -6.048], [-2.124, 8.496, -4.501], [-6.371, 8.496, -4.501], [2.124, 4.248, -4.501], [-2.124, 4.248, -4.501], [-2.124, 6.372, -2.952], [-2.124, 10.62, -2.952], [2.124, 2.124, -2.952], [2.124, 6.372, -2.952], [0.0, 6.372, -1.5], [-4.247, 6.372, -1.5], [-4.247, 10.62, -1.5], [0.0, 2.124, -1.5], [0.0, 8.496, -0.047], [-4.247, 8.496, -0.047], [0.0, 0.0, -0.047], [0.0, 4.248, -0.047], [-2.124, 8.496, 1.5], [-6.371, 8.496, 1.5], [2.124, 4.248, 1.5], [-2.124, 4.248, 1.5], [-2.124, 6.372, 3.048], [-2.124, 10.62, 3.048], [2.124, 2.124, 3.048], [2.124, 6.372, 3.048], [0.0, 6.372, 4.501], [-4.247, 6.372, 4.501], [-4.247, 10.62, 4.501], [0.0, 2.124, 4.501], [0.0, 8.496, 5.954], [-4.247, 8.496, 5.954], [0.0, 0.0, 5.954], [0.0, 4.248, 5.954], [-2.124, 8.496, 7.501], [-6.371, 8.496, 7.501], [2.124, 4.248, 7.501], [-2.124, 4.248, 7.501], [-2.127, 6.372, 9.054], [-2.136, 10.618, 9.054], [2.11, 2.123, 9.056], [2.125, 6.373, 9.056], [-4.255, 6.368, 10.504], [-4.261, 10.614, 10.51], [-0.001, 6.373, 10.508], [-0.007, 2.122, 10.524], [-4.268, 8.487, 11.962], [4.224, 4.236, 11.974], [-4.249, 4.249, 11.963], [0.003, 4.257, 11.973], [-2.136, 8.482, 13.52], [-6.391, 8.453, 13.54], [-2.126, 4.272, 13.537], [2.112, 4.246, 13.565], [2.047, 2.078, 15.143], [-2.181, 10.57, 15.156], [-2.08, 2.158, 15.152], [-2.112, 6.389, 15.158], [-0.018, 2.047, 17.243], [-4.015, 11.054, 17.257], [-0.27, 5.783, 17.254], [-4.767, 5.29, 17.27], [-3.766, 7.301, 17.27], [-5.013, 9.049, 17.294], [-3.52, 3.541, 17.291], [-7.267, 8.79, 17.318], [3.234, 4.299, 17.314], [0.977, 4.04, 17.315], [-1.261, 3.797, 17.319], [-2.773, 9.275, 17.346], [-1.499, 7.565, 17.347], [-2.536, 5.507, 17.397], [-5.989, 7.086, 17.402], [1.961, 6.018, 17.453], [2.248, 2.318, 17.454], [-0.316, 7.074, 19.128], [-4.802, 6.578, 19.132], [-2.815, 10.579, 19.144], [-2.566, 6.833, 19.143], [-0.07, 3.328, 19.132], [-5.044, 10.329, 19.147], [-6.062, 8.351, 19.154], [-1.565, 8.838, 19.148], [-2.32, 3.096, 19.153], [1.171, 1.577, 19.154], [-1.055, 1.334, 19.152], [-3.817, 8.576, 19.146], [-1.315, 5.082, 19.149], [-4.062, 12.326, 19.142], [2.181, 3.607, 19.159], [-3.581, 4.824, 19.157], [0.909, 5.321, 19.166], [-0.267, 5.773, 20.93], [-1.264, 3.772, 20.934], [1.986, 6.02, 20.938], [-1.512, 7.522, 20.931], [-2.512, 5.519, 20.936], [-3.516, 3.52, 20.932], [-2.759, 9.269, 20.934], [-3.761, 7.271, 20.928], [-4.761, 5.273, 20.931], [-4.006, 11.022, 20.927], [-5.006, 9.021, 20.934], [-6.004, 7.024, 20.932], [3.238, 4.273, 20.936], [2.241, 2.275, 20.937], [-7.255, 8.769, 20.936], [0.984, 4.02, 20.938], [-0.012, 2.026, 20.927], [-1.32, 5.076, 22.715], [-2.321, 3.077, 22.717], [0.928, 5.327, 22.72], [-2.569, 6.825, 22.714], [-3.568, 4.827, 22.718], [-0.322, 7.075, 22.713], [-3.816, 8.575, 22.718], [-4.816, 6.576, 22.712], [-1.568, 8.826, 22.716], [-5.064, 10.325, 22.713], [-6.064, 8.328, 22.718], [-2.817, 10.574, 22.715], [2.179, 3.579, 22.718], [1.181, 1.58, 22.717], [-4.066, 12.324, 22.718], [-0.072, 3.328, 22.715], [-1.07, 1.329, 22.714], [-0.264, 5.771, 24.496], [-1.262, 3.771, 24.496], [1.987, 6.02, 24.498], [-1.512, 7.519, 24.496], [-2.511, 5.52, 24.499], [-3.512, 3.521, 24.498], [-2.759, 9.269, 24.5], [-3.76, 7.27, 24.496], [-4.759, 5.27, 24.496], [-4.009, 11.019, 24.495], [-5.008, 9.019, 24.497], [-6.008, 7.02, 24.496], [3.237, 4.271, 24.497], [2.238, 2.273, 24.497], [-7.256, 8.77, 24.502], [0.986, 4.021, 24.501], [-0.013, 2.023, 24.494], [-1.321, 5.078, 26.276], [-2.321, 3.078, 26.279], [0.928, 5.328, 26.281], [-2.57, 6.825, 26.278], [-3.569, 4.827, 26.281], [-0.323, 7.076, 26.278], [-3.818, 8.576, 26.281], [-4.818, 6.576, 26.274], [-1.57, 8.826, 26.28], [-5.067, 10.325, 26.272], [-6.066, 8.326, 26.281], [-2.819, 10.574, 26.276], [2.177, 3.579, 26.279], [1.179, 1.58, 26.278], [-4.068, 12.324, 26.282], [-0.072, 3.328, 26.28], [-1.071, 1.33, 26.273], [-0.266, 5.771, 28.058], [-1.262, 3.771, 28.06], [1.985, 6.021, 28.056], [-1.512, 7.52, 28.06], [-2.513, 5.519, 28.062], [-3.514, 3.52, 28.062], [-2.761, 9.268, 28.069], [-3.763, 7.269, 28.056], [-4.762, 5.269, 28.06], [-4.012, 11.018, 28.052], [-5.01, 9.018, 28.06], [-6.007, 7.021, 28.054], [3.235, 4.27, 28.06], [2.238, 2.275, 28.053], [-7.259, 8.768, 28.074], [0.984, 4.019, 28.069], [-0.015, 2.025, 28.052]]}}, {"contact_face": "(0001)", "contact_strains_percent": [6.1, 2.1], "area_angstrom2": 72.2, "formula": "As20Be135In40P22", "electron_barrier_eV": -0.25, "hole_barrier_eV": 1.0, "interface_energy_J_per_m2": 1.61, "rough_electron_barriers_at_the_semiconductors_upper_and_lower_faces_from_the_field_in_its_middle_eV": [-0.18, -0.31], "k_mesh": [4, 4, 1], "largest_force_eV_per_angstrom": 0.102, "relaxation_settled": true, "thickest_mixed_layer_angstrom": 0.0, "contact_atoms": 135, "contact_atoms_over_3.6_angstrom_from_the_semiconductors": 100, "structure_from_the_learned_potential": {"lattice_angstrom": [[8.495, 0.0, 0.0], [0.0, 8.496, 0.0], [0.561, -0.105, 47.126]], "species": ["Be", "Be", "Be", "Be", "Be", "Be", "Be", "Be", "Be", "Be", "Be", "Be", "Be", "Be", "Be", "Be", "Be", "Be", "Be", "Be", "Be", "Be", "Be", "Be", "Be", "Be", "Be", "Be", "Be", "Be", "P", "P", "P", "P", "In", "In", "In", "In", "As", "As", "As", "As", "In", "In", "In", "In", "P", "P", "P", "P", "In", "In", "In", "In", "As", "As", "As", "As", "In", "In", "In", "In", "P", "P", "P", "P", "In", "In", "In", "In", "As", "As", "As", "As", "In", "In", "In", "In", "P", "P", "P", "P", "In", "In", "In", "In", "As", "As", "As", "As", "In", "In", "In", "In", "P", "P", "P", "P", "In", "In", "In", "In", "As", "As", "As", "As", "In", "In", "In", "In", "P", "P", "Be", "Be", "Be", "Be", "Be", "Be", "Be", "Be", "Be", "Be", "Be", "Be", "Be", "Be", "Be", "Be", "Be", "Be", "Be", "Be", "Be", "Be", "Be", "Be", "Be", "Be", "Be", "Be", "Be", "Be", "Be", "Be", "Be", "Be", "Be", "Be", "Be", "Be", "Be", "Be", "Be", "Be", "Be", "Be", "Be", "Be", "Be", "Be", "Be", "Be", "Be", "Be", "Be", "Be", "Be", "Be", "Be", "Be", "Be", "Be", "Be", "Be", "Be", "Be", "Be", "Be", "Be", "Be", "Be", "Be", "Be", "Be", "Be", "Be", "Be", "Be", "Be", "Be", "Be", "Be", "Be", "Be", "Be", "Be", "Be", "Be", "Be", "Be", "Be", "Be", "Be", "Be", "Be", "Be", "Be", "Be", "Be", "Be", "Be", "Be", "Be", "Be", "Be", "Be", "Be"], "cartesian_positions_angstrom": [[7.952, 1.638, -17.017], [0.569, 6.18, -17.01], [3.99, 2.723, -17.001], [3.43, 0.482, -16.997], [5.097, 7.264, -16.987], [5.706, 1.069, -16.99], [6.811, 5.604, -16.984], [7.402, 7.878, -16.973], [6.246, 3.295, -16.969], [1.142, 8.442, -16.967], [4.543, 4.992, -16.96], [2.831, 6.723, -16.96], [0.009, 3.922, -16.954], [2.289, 4.483, -16.946], [1.734, 2.182, -16.944], [6.08, 8.236, -15.266], [7.196, 4.292, -15.247], [4.461, 1.323, -15.241], [7.698, 6.578, -15.229], [0.455, 2.634, -15.223], [2.19, 0.899, -15.205], [5.565, 5.925, -15.202], [3.764, 7.68, -15.198], [0.99, 4.888, -15.181], [8.38, 0.389, -15.175], [2.638, 3.19, -15.167], [1.513, 7.156, -15.154], [4.97, 3.627, -15.151], [6.639, 2.002, -15.151], [3.283, 5.487, -15.147], [3.838, 2.48, -13.549], [0.353, 6.247, -13.51], [4.44, 6.433, -13.497], [7.953, 1.877, -13.477], [4.238, 0.189, -12.176], [0.086, 4.06, -12.113], [8.498, 8.336, -11.976], [4.281, 4.408, -11.901], [2.168, 0.022, -10.532], [6.318, 8.489, -10.526], [6.47, 4.258, -10.508], [2.12, 4.241, -10.453], [6.364, 6.379, -8.937], [6.374, 2.123, -8.951], [2.122, 6.398, -8.936], [2.127, 2.112, -8.921], [8.495, 6.372, -7.501], [8.495, 2.124, -7.501], [4.247, 6.372, -7.501], [4.247, 2.124, -7.501], [0.0, 0.0, -6.048], [8.495, 4.248, -6.048], [4.247, 0.0, -6.048], [4.247, 4.248, -6.048], [6.371, 8.496, -4.501], [6.371, 4.248, -4.501], [2.124, 8.496, -4.501], [2.124, 4.248, -4.501], [6.371, 6.372, -2.952], [6.371, 2.124, -2.952], [2.124, 6.372, -2.952], [2.124, 2.124, -2.952], [8.495, 6.372, -1.5], [8.495, 2.124, -1.5], [4.247, 6.372, -1.5], [4.247, 2.124, -1.5], [0.0, 0.0, -0.047], [8.495, 4.248, -0.047], [4.247, 0.0, -0.047], [4.247, 4.248, -0.047], [6.371, 8.496, 1.5], [6.371, 4.248, 1.5], [2.124, 8.496, 1.5], [2.124, 4.248, 1.5], [6.371, 6.372, 3.048], [6.371, 2.124, 3.048], [2.124, 6.372, 3.048], [2.124, 2.124, 3.048], [8.495, 6.372, 4.501], [8.495, 2.124, 4.501], [4.247, 6.372, 4.501], [4.247, 2.124, 4.501], [0.0, 0.0, 5.954], [8.495, 4.248, 5.954], [4.247, 0.0, 5.954], [4.247, 4.248, 5.954], [6.371, 8.496, 7.501], [6.371, 4.248, 7.501], [2.124, 8.496, 7.501], [2.124, 4.248, 7.501], [6.373, 6.373, 9.007], [6.362, 2.124, 9.069], [2.112, 6.368, 9.012], [2.119, 2.13, 9.068], [4.248, 6.328, 10.432], [8.486, 6.388, 10.452], [-0.007, 2.131, 10.567], [4.241, 2.118, 10.576], [4.213, 8.399, 11.897], [8.458, 4.318, 11.934], [0.015, 8.453, 11.959], [4.284, 4.296, 11.978], [6.328, 8.38, 13.468], [2.104, 4.408, 13.497], [2.146, 8.222, 13.518], [6.394, 4.499, 13.59], [2.119, 2.082, 14.604], [6.384, 2.165, 14.723], [6.424, 6.562, 15.4], [1.987, 6.254, 15.421], [0.049, 1.518, 16.047], [4.198, 2.257, 16.186], [8.327, 6.418, 17.601], [5.433, 3.597, 17.608], [0.472, 0.169, 17.628], [2.887, 0.876, 17.659], [3.746, 5.403, 17.672], [0.935, 2.595, 17.684], [1.493, 4.805, 17.681], [7.723, 4.236, 17.693], [6.054, 5.815, 17.71], [6.671, 8.067, 17.708], [7.21, 1.941, 17.71], [3.127, 3.25, 17.718], [4.421, 7.505, 17.714], [2.185, 7.079, 17.724], [5.077, 1.119, 17.726], [6.788, 3.228, 19.436], [7.989, 7.761, 19.44], [2.273, 2.121, 19.447], [5.061, 4.879, 19.453], [1.147, 6.093, 19.462], [1.747, 8.376, 19.463], [0.538, 3.813, 19.468], [6.309, 0.93, 19.48], [4.534, 2.61, 19.481], [7.372, 5.506, 19.483], [2.813, 4.42, 19.487], [4.027, 0.363, 19.493], [5.701, 7.158, 19.496], [3.433, 6.628, 19.502], [0.038, 1.531, 19.514], [5.505, 3.602, 21.255], [3.248, 3.064, 21.255], [0.983, 2.498, 21.257], [7.22, 1.923, 21.257], [6.069, 5.865, 21.262], [3.802, 5.318, 21.257], [1.526, 4.767, 21.259], [7.76, 4.186, 21.259], [6.663, 8.136, 21.259], [4.394, 7.581, 21.264], [2.113, 7.027, 21.258], [8.337, 6.453, 21.245], [4.963, 1.349, 21.265], [2.692, 0.804, 21.245], [0.423, 0.226, 21.256], [6.812, 3.224, 23.033], [4.547, 2.656, 23.039], [2.283, 2.098, 23.032], [0.022, 1.529, 23.04], [7.38, 5.494, 23.037], [5.112, 4.92, 23.034], [2.843, 4.362, 23.036], [0.58, 3.797, 23.038], [7.957, 7.757, 23.031], [5.689, 7.184, 23.04], [3.418, 6.624, 23.038], [1.15, 6.063, 23.036], [6.254, 0.957, 23.034], [3.988, 0.391, 23.037], [1.725, 8.328, 23.03], [5.509, 3.617, 24.815], [3.243, 3.055, 24.816], [0.98, 2.488, 24.815], [7.209, 1.919, 24.813], [6.074, 5.88, 24.816], [3.809, 5.318, 24.818], [1.544, 4.753, 24.816], [7.773, 4.185, 24.817], [6.646, 8.147, 24.814], [4.378, 7.581, 24.814], [2.112, 7.019, 24.815], [8.34, 6.45, 24.811], [4.947, 1.351, 24.814], [2.68, 0.789, 24.814], [0.416, 0.22, 24.812], [6.813, 3.222, 26.595], [4.546, 2.656, 26.588], [2.284, 2.095, 26.595], [0.021, 1.528, 26.586], [7.376, 5.493, 26.592], [5.112, 4.922, 26.597], [2.848, 4.358, 26.604], [0.584, 3.794, 26.595], [7.95, 7.755, 26.592], [5.682, 7.186, 26.588], [3.415, 6.621, 26.597], [1.148, 6.058, 26.587], [6.249, 0.959, 26.592], [3.984, 0.389, 26.591], [1.717, 8.324, 26.594], [5.506, 3.609, 28.372], [3.25, 3.051, 28.379], [0.987, 2.496, 28.37], [7.213, 1.916, 28.366], [6.068, 5.877, 28.369], [3.808, 5.317, 28.389], [1.54, 4.761, 28.377], [7.771, 4.183, 28.372], [6.64, 8.138, 28.366], [4.376, 7.576, 28.366], [2.106, 7.02, 28.371], [8.336, 6.451, 28.362], [4.946, 1.349, 28.358], [2.674, 0.793, 28.372], [0.411, 0.223, 28.365]]}, "structure_relaxed_in_r2scan": {"lattice_angstrom": [[8.495, 0.0, 0.0], [0.0, 8.496, 0.0], [0.549, -0.102, 47.07]], "species": ["Be", "Be", "Be", "Be", "Be", "Be", "Be", "Be", "Be", "Be", "Be", "Be", "Be", "Be", "Be", "Be", "Be", "Be", "Be", "Be", "Be", "Be", "Be", "Be", "Be", "Be", "Be", "Be", "Be", "Be", "P", "P", "P", "P", "In", "In", "In", "In", "As", "As", "As", "As", "In", "In", "In", "In", "P", "P", "P", "P", "In", "In", "In", "In", "As", "As", "As", "As", "In", "In", "In", "In", "P", "P", "P", "P", "In", "In", "In", "In", "As", "As", "As", "As", "In", "In", "In", "In", "P", "P", "P", "P", "In", "In", "In", "In", "As", "As", "As", "As", "In", "In", "In", "In", "P", "P", "P", "P", "In", "In", "In", "In", "As", "As", "As", "As", "In", "In", "In", "In", "P", "P", "Be", "Be", "Be", "Be", "Be", "Be", "Be", "Be", "Be", "Be", "Be", "Be", "Be", "Be", "Be", "Be", "Be", "Be", "Be", "Be", "Be", "Be", "Be", "Be", "Be", "Be", "Be", "Be", "Be", "Be", "Be", "Be", "Be", "Be", "Be", "Be", "Be", "Be", "Be", "Be", "Be", "Be", "Be", "Be", "Be", "Be", "Be", "Be", "Be", "Be", "Be", "Be", "Be", "Be", "Be", "Be", "Be", "Be", "Be", "Be", "Be", "Be", "Be", "Be", "Be", "Be", "Be", "Be", "Be", "Be", "Be", "Be", "Be", "Be", "Be", "Be", "Be", "Be", "Be", "Be", "Be", "Be", "Be", "Be", "Be", "Be", "Be", "Be", "Be", "Be", "Be", "Be", "Be", "Be", "Be", "Be", "Be", "Be", "Be", "Be", "Be", "Be", "Be", "Be", "Be"], "cartesian_positions_angstrom": [[7.968, 1.643, -17.022], [0.578, 6.176, -17.004], [3.992, 2.72, -17.0], [3.448, 0.481, -16.983], [5.102, 7.26, -16.981], [5.725, 1.082, -16.988], [6.822, 5.621, -16.972], [7.432, 7.884, -16.976], [6.264, 3.289, -16.954], [1.144, 8.443, -16.968], [4.562, 4.996, -16.946], [2.836, 6.721, -16.944], [0.023, 3.923, -16.95], [2.308, 4.482, -16.92], [1.733, 2.185, -16.934], [6.091, 8.248, -15.319], [7.183, 4.316, -15.277], [4.458, 1.34, -15.265], [7.69, 6.59, -15.244], [0.427, 2.626, -15.25], [2.177, 0.868, -15.242], [5.567, 5.941, -15.219], [3.773, 7.679, -15.212], [0.998, 4.895, -15.205], [8.365, 0.396, -15.224], [2.626, 3.188, -15.166], [1.492, 7.172, -15.185], [4.964, 3.611, -15.177], [6.655, 1.995, -15.186], [3.296, 5.476, -15.149], [3.81, 2.477, -13.556], [0.358, 6.24, -13.525], [4.463, 6.427, -13.505], [7.941, 1.891, -13.493], [4.214, 0.18, -12.224], [0.083, 4.06, -12.14], [8.486, 8.336, -12.02], [4.289, 4.403, -11.926], [2.154, 0.022, -10.545], [6.302, 8.494, -10.549], [6.469, 4.256, -10.504], [2.12, 4.241, -10.468], [6.362, 6.384, -8.961], [6.376, 2.115, -8.971], [2.119, 6.396, -8.96], [2.127, 2.113, -8.942], [8.495, 6.372, -7.501], [8.495, 2.124, -7.501], [4.247, 6.372, -7.501], [4.247, 2.124, -7.501], [0.0, 0.0, -6.048], [8.495, 4.248, -6.048], [4.247, 0.0, -6.048], [4.247, 4.248, -6.048], [6.371, 8.496, -4.501], [6.371, 4.248, -4.501], [2.124, 8.496, -4.501], [2.124, 4.248, -4.501], [6.371, 6.372, -2.952], [6.371, 2.124, -2.952], [2.124, 6.372, -2.952], [2.124, 2.124, -2.952], [8.495, 6.372, -1.5], [8.495, 2.124, -1.5], [4.247, 6.372, -1.5], [4.247, 2.124, -1.5], [0.0, 0.0, -0.047], [8.495, 4.248, -0.047], [4.247, 0.0, -0.047], [4.247, 4.248, -0.047], [6.371, 8.496, 1.5], [6.371, 4.248, 1.5], [2.124, 8.496, 1.5], [2.124, 4.248, 1.5], [6.371, 6.372, 3.048], [6.371, 2.124, 3.048], [2.124, 6.372, 3.048], [2.124, 2.124, 3.048], [8.495, 6.372, 4.501], [8.495, 2.124, 4.501], [4.247, 6.372, 4.501], [4.247, 2.124, 4.501], [0.0, 0.0, 5.954], [8.495, 4.248, 5.954], [4.247, 0.0, 5.954], [4.247, 4.248, 5.954], [6.371, 8.496, 7.501], [6.371, 4.248, 7.501], [2.124, 8.496, 7.501], [2.124, 4.248, 7.501], [6.386, 6.372, 9.035], [6.367, 2.122, 9.088], [2.128, 6.37, 9.035], [2.142, 2.126, 9.088], [4.258, 6.336, 10.459], [8.506, 6.395, 10.466], [0.009, 2.125, 10.548], [4.256, 2.115, 10.602], [4.238, 8.39, 11.977], [8.509, 4.3, 11.941], [0.026, 8.469, 11.993], [4.286, 4.305, 12.031], [6.372, 8.313, 13.524], [2.108, 4.457, 13.543], [2.14, 8.263, 13.568], [6.448, 4.468, 13.571], [2.128, 2.133, 14.677], [6.419, 2.136, 14.714], [6.898, 6.43, 15.428], [1.66, 6.311, 15.494], [0.042, 1.492, 16.087], [4.276, 2.29, 16.19], [8.332, 6.419, 17.626], [5.439, 3.624, 17.617], [0.498, 0.145, 17.661], [2.84, 0.802, 17.72], [3.702, 5.4, 17.689], [0.925, 2.604, 17.705], [1.519, 4.796, 17.745], [7.69, 4.242, 17.72], [6.014, 5.852, 17.739], [6.655, 8.072, 17.749], [7.207, 1.939, 17.74], [3.14, 3.222, 17.744], [4.41, 7.48, 17.725], [2.203, 7.089, 17.785], [5.052, 1.147, 17.766], [6.782, 3.235, 19.445], [7.978, 7.772, 19.454], [2.272, 2.105, 19.44], [5.039, 4.891, 19.461], [1.158, 6.091, 19.478], [1.734, 8.368, 19.493], [0.532, 3.829, 19.476], [6.313, 0.946, 19.474], [4.512, 2.606, 19.5], [7.352, 5.522, 19.474], [2.808, 4.402, 19.506], [4.021, 0.352, 19.496], [5.688, 7.169, 19.509], [3.421, 6.626, 19.518], [0.046, 1.53, 19.525], [5.494, 3.608, 21.246], [3.24, 3.07, 21.257], [0.971, 2.508, 21.256], [7.215, 1.926, 21.255], [6.059, 5.873, 21.256], [3.788, 5.323, 21.259], [1.518, 4.768, 21.264], [7.753, 4.193, 21.252], [6.646, 8.139, 21.262], [4.381, 7.572, 21.266], [2.106, 7.026, 21.262], [8.324, 6.453, 21.244], [4.957, 1.345, 21.264], [2.689, 0.802, 21.252], [0.414, 0.224, 21.258], [6.81, 3.226, 23.024], [4.54, 2.656, 23.035], [2.281, 2.102, 23.019], [0.021, 1.535, 23.034], [7.374, 5.499, 23.024], [5.104, 4.921, 23.024], [2.838, 4.365, 23.036], [0.576, 3.804, 23.026], [7.95, 7.765, 23.023], [5.684, 7.185, 23.032], [3.412, 6.627, 23.037], [1.153, 6.065, 23.023], [6.254, 0.963, 23.023], [3.991, 0.39, 23.028], [1.72, 8.327, 23.028], [5.497, 3.619, 24.799], [3.242, 3.054, 24.801], [0.972, 2.492, 24.796], [7.203, 1.919, 24.796], [6.068, 5.884, 24.797], [3.804, 5.318, 24.801], [1.535, 4.761, 24.802], [7.769, 4.187, 24.8], [6.637, 8.148, 24.8], [4.375, 7.579, 24.8], [2.106, 7.018, 24.8], [8.333, 6.453, 24.793], [4.941, 1.354, 24.798], [2.675, 0.793, 24.799], [0.406, 0.226, 24.799], [6.81, 3.224, 26.574], [4.544, 2.66, 26.56], [2.283, 2.095, 26.573], [0.02, 1.533, 26.557], [7.38, 5.495, 26.573], [5.109, 4.926, 26.57], [2.845, 4.362, 26.582], [0.58, 3.8, 26.576], [7.949, 7.762, 26.569], [5.68, 7.187, 26.568], [3.412, 6.622, 26.571], [1.153, 6.061, 26.556], [6.251, 0.962, 26.568], [3.984, 0.394, 26.572], [1.713, 8.326, 26.57], [5.498, 3.611, 28.342], [3.242, 3.058, 28.345], [0.976, 2.496, 28.328], [7.202, 1.924, 28.329], [6.061, 5.879, 28.333], [3.806, 5.32, 28.35], [1.537, 4.762, 28.343], [7.765, 4.188, 28.349], [6.632, 8.135, 28.339], [4.371, 7.57, 28.334], [2.102, 7.018, 28.339], [8.334, 6.45, 28.32], [4.94, 1.351, 28.319], [2.669, 0.797, 28.34], [0.411, 0.225, 28.33]]}}], "notes_on_the_results": {"notes": ["at electron barriers under 0.10 eV the Fermi level is inside r²SCAN's own conduction band, whose electrons may hold the barrier up", "the search could add or remove atoms at the chemical potentials given, as if from a reservoir, and the interface energy includes what that gained; had the two crystals been their only source, with pure elements left over or the alloy's proportions shifted, the same cells would give 1.57 J/m², or less if those elements reacted in turn", "along (001) this ordered alloy is a stack of pure planes, and the search tried only three of each face's four endings, so which parent compound's layer meets the contact, and a surplus of up to a plane, may come from that limit or from only a slight preference"]}, "run_times": ["structure search with the learned potential PET-MAD, 6 runs (176 to 284 atoms): 1,246 to 1,851 s each on 16 vCPUs (AMD EPYC).", "r²SCAN relaxation in our DFT code, 3 runs (217 to 284 atoms): 195 to 309 s each on 16 vCPUs (AMD EPYC, Intel Xeon).", "r²SCAN single point in our DFT code (284 atoms): 378 s on 60 vCPUs (AMD EPYC).", "r²SCAN single point in our DFT code, 2 runs (217 to 229 atoms): 199 to 457 s each on 16 vCPUs (AMD EPYC, Intel Xeon)."]}